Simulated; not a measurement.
{"formula": "CuRhTe4", "space_group": "P2/m", "property": "electric field gradients and quadrupole couplings", "method": {"name": "r²SCAN+rVV10", "program": "dft", "known_error": "In our tests on 74 crystals, 83 quadrupole couplings of various elements lay typically 10% from the measured ones, and within 25% four times in five, though small ones can be far off."}, "notes": ["The gradients are for atoms at rest. Vzz is the tensor's principal value of largest size. A coupling is the size of eQVzz/h, for the isotope's tabulated quadrupole moment Q (Stone, IAEA, INDC(NDS)-0833, 2021). A site's number counts its element's sites in the structure's order.", "Spin–orbit coupling is left out, which can move the gradients at and beside Te. In our tests it moved some heavy elements' by next to nothing, and Bi's in Bi₂Se₃ by over half."], "caution": "Some of these results are doubtful; see the notes after them.", "structure": {"cell": {"a": 5.322, "b": 3.961, "c": 7.075, "beta": 89.01}, "sites": [["Cu", "1a", 0, 0, 0], ["Rh", "1f", 0, 0.5, 0.5], ["Te", "2m", 0.284, 0, 0.6274], ["Te", "2n", 0.2204, 0.5, 0.1622]], "relaxed_in": "r²SCAN+rVV10", "starting_structure": "a calculated one from the Alexandria database"}, "values": {"sites": {"Cu": {"Vzz_1e21_V_per_m2": 1.28, "asymmetry": 0.63, "Vzz_axis": "at 89° to its shortest bond (to Te)", "isotope": "63Cu", "quadrupole_coupling_size_MHz": 6.81, "highest_NQR_line_MHz": 3.62}, "Rh": {"Vzz_1e21_V_per_m2": 3.16, "asymmetry": 0.43}, "Te1": {"Vzz_1e21_V_per_m2": 38.8, "asymmetry": 0.18}, "Te2": {"Vzz_1e21_V_per_m2": 20.2, "asymmetry": 0.23}}}, "ground_state": {"method": "r²SCAN+rVV10", "program": "dft", "energy_above_hull_meV_per_atom": 9, "magnetic_order": "none"}, "notes_on_the_results": {"notes": ["By Löwdin's projections, Cu's d orbitals hold 9.68 electrons, and dxy + dx²−y² − (dxz + dyz)/2 − dz² is −0.16, with z along the axis of Vzz. These counts move charge from anions to cations, so they compare only between sites with like neighbours, and to about 0.03 electron. A positive imbalance makes Vzz more positive, but uneven p orbitals, which aren't counted, often outweigh it.", "At Rh, Te1 and Te2, a coarser mesh of k-points may change the gradient by up to a quarter, or by 0.04 × 10²¹ V/m² where it is small."]}, "run_times": {"this_property": ["r²SCAN+rVV10 single point with electric field gradients, 2 runs (6 atoms): 17 s (1,260 k-points) and 27 s (2,640 k-points) on 16 vCPUs (AMD EPYC).", "r²SCAN+rVV10 single point (6 atoms, 630 k-points): 14 s on 16 vCPUs (AMD EPYC).", "Together these used 15 vCPU-minutes."]}}